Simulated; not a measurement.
{"series": "A free film of monoclinic (P2₁/c) ZrO2 with (-111) faces, 3 layers of cations thick, bare", "what_changes": "the strain", "about": "These values are gathered from the members' own records, and the series may have further members that aren't given here. A pair of members is compared in the methods that have both. The methods disagree on it if two put it in opposite orders, each by more than any stated margin, and it's otherwise too close to tell if one is within that margin. Signs are counted likewise. A percentage is null where the mean size is within the margin. Agreement between methods doesn't show that they're right.", "quantities": [{"quantity": "the mean surface energy of its two faces, in J/m²", "methods_and_checks": ["Single points, in VASP unless another code is named, on r²SCAN+rVV10 structures that the learned potential PET-MAD searched, at 0 K with static nuclei. One-shot HSE06 is HSE06's energy and levels on r²SCAN+rVV10's orbitals, without self-consistency. r²SCAN+rVV10's bare surface energies, as means over Wulff shapes, against 17 measured on oxides, nearly all by calorimetry on powders: 28% off on average (our mark is 25%), and 7 are too large in size; the changes between them are 79% off (mark 50%), and 37 of 49 go the right way. This missed our marks. The measurements disagree too: monoclinic ZrO2 has 3.45 J/m² by its heat of solution (Radha et al., 2009), and 1.93 by that of adsorbing water (Drazin and Castro, 2015). r²SCAN+rVV10's shifts of the outer atoms, against 18 from diffraction on TiO2, Al2O3, MgO and ZnO: 64% off on average (our mark is 40%), and 12 are too large in size; 16 of 18 have the right sign. This missed our marks. A search with twice the effort, from another seed, found a lower form, by over 0.02 J/m², in 0 of 40 bare films that keep their phase. The largest gain was 0.00 J/m², or 0% of their mean surface energy. The records give the forms so found, but a film with no such start may have missed as much."], "members": [{"member": "at its crystal's own lattice", "r²SCAN+rVV10": 1.36, "r²SCAN": 1.142, "PBEsol": 1.084, "LDA": 1.295, "one-shot HSE06": 1.046, "HSE06": 1.045}, {"member": "with its lattice free", "r²SCAN+rVV10": 1.312, "r²SCAN": 1.106, "PBEsol": 1.018, "LDA": 1.19, "one-shot HSE06": 0.991, "HSE06": 0.99}], "agreement": {"margin": 0.02, "all methods": {"on_each_member's_sign": {"agree": 2, "disagree": 0}, "on_each_pair's_order": {"agree": 1, "disagree": 0}}, "r²SCAN against r²SCAN+rVV10": {"on_each_member's_sign": {"agree": 2, "disagree": 0}, "on_each_pair's_order": {"agree": 1, "disagree": 0}, "mean_difference": -0.212, "mean_absolute_difference_as_percent_of_the_mean_size": 15.9, "mean_absolute_difference_in_changes_between_members_as_percent_of_their_mean_size": 25.0}, "PBEsol against r²SCAN+rVV10": {"on_each_member's_sign": {"agree": 2, "disagree": 0}, "on_each_pair's_order": {"agree": 1, "disagree": 0}, "mean_difference": -0.285, "mean_absolute_difference_as_percent_of_the_mean_size": 21.3, "mean_absolute_difference_in_changes_between_members_as_percent_of_their_mean_size": 37.5}, "LDA against r²SCAN+rVV10": {"on_each_member's_sign": {"agree": 2, "disagree": 0}, "on_each_pair's_order": {"agree": 1, "disagree": 0}, "mean_difference": -0.0935, "mean_absolute_difference_as_percent_of_the_mean_size": 7.0, "mean_absolute_difference_in_changes_between_members_as_percent_of_their_mean_size": 118.7}, "one-shot HSE06 against r²SCAN+rVV10": {"on_each_member's_sign": {"agree": 2, "disagree": 0}, "on_each_pair's_order": {"agree": 1, "disagree": 0}, "mean_difference": -0.318, "mean_absolute_difference_as_percent_of_the_mean_size": 23.8, "mean_absolute_difference_in_changes_between_members_as_percent_of_their_mean_size": 14.6}, "HSE06 against r²SCAN+rVV10": {"on_each_member's_sign": {"agree": 2, "disagree": 0}, "on_each_pair's_order": {"agree": 1, "disagree": 0}, "mean_difference": -0.319, "mean_absolute_difference_as_percent_of_the_mean_size": 23.8, "mean_absolute_difference_in_changes_between_members_as_percent_of_their_mean_size": 14.6}}}, {"quantity": "the film's energy over the compound's usual crystal, in meV per cation", "methods_and_checks": ["Single points, in VASP unless another code is named, on r²SCAN+rVV10 structures that the learned potential PET-MAD searched, at 0 K with static nuclei. One-shot HSE06 is HSE06's energy and levels on r²SCAN+rVV10's orbitals, without self-consistency. r²SCAN+rVV10's bare surface energies, as means over Wulff shapes, against 17 measured on oxides, nearly all by calorimetry on powders: 28% off on average (our mark is 25%), and 7 are too large in size; the changes between them are 79% off (mark 50%), and 37 of 49 go the right way. This missed our marks. The measurements disagree too: monoclinic ZrO2 has 3.45 J/m² by its heat of solution (Radha et al., 2009), and 1.93 by that of adsorbing water (Drazin and Castro, 2015). r²SCAN+rVV10's shifts of the outer atoms, against 18 from diffraction on TiO2, Al2O3, MgO and ZnO: 64% off on average (our mark is 40%), and 12 are too large in size; 16 of 18 have the right sign. This missed our marks. A search with twice the effort, from another seed, found a lower form, by over 0.02 J/m², in 0 of 40 bare films that keep their phase. The largest gain was 0.00 J/m², or 0% of their mean surface energy. The records give the forms so found, but a film with no such start may have missed as much."], "members": [{"member": "at its crystal's own lattice", "r²SCAN+rVV10": 627.9, "r²SCAN": 527.3, "PBEsol": 500.4, "LDA": 597.9, "one-shot HSE06": 483.0, "HSE06": 482.5}, {"member": "with its lattice free", "r²SCAN+rVV10": 605.9, "r²SCAN": 510.7, "PBEsol": 470.0, "LDA": 549.5, "one-shot HSE06": 457.7, "HSE06": 457.3}], "agreement": {"margin": 5.0, "all methods": {"on_each_member's_sign": {"agree": 2, "disagree": 0}, "on_each_pair's_order": {"agree": 1, "disagree": 0}}, "r²SCAN against r²SCAN+rVV10": {"on_each_member's_sign": {"agree": 2, "disagree": 0}, "on_each_pair's_order": {"agree": 1, "disagree": 0}, "mean_difference": -97.9, "mean_absolute_difference_as_percent_of_the_mean_size": 15.9, "mean_absolute_difference_in_changes_between_members_as_percent_of_their_mean_size": 24.5}, "PBEsol against r²SCAN+rVV10": {"on_each_member's_sign": {"agree": 2, "disagree": 0}, "on_each_pair's_order": {"agree": 1, "disagree": 0}, "mean_difference": -132.0, "mean_absolute_difference_as_percent_of_the_mean_size": 21.3, "mean_absolute_difference_in_changes_between_members_as_percent_of_their_mean_size": 38.2}, "LDA against r²SCAN+rVV10": {"on_each_member's_sign": {"agree": 2, "disagree": 0}, "on_each_pair's_order": {"agree": 1, "disagree": 0}, "mean_difference": -43.2, "mean_absolute_difference_as_percent_of_the_mean_size": 7.0, "mean_absolute_difference_in_changes_between_members_as_percent_of_their_mean_size": 120.0}, "one-shot HSE06 against r²SCAN+rVV10": {"on_each_member's_sign": {"agree": 2, "disagree": 0}, "on_each_pair's_order": {"agree": 1, "disagree": 0}, "mean_difference": -147.0, "mean_absolute_difference_as_percent_of_the_mean_size": 23.8, "mean_absolute_difference_in_changes_between_members_as_percent_of_their_mean_size": 15.0}, "HSE06 against r²SCAN+rVV10": {"on_each_member's_sign": {"agree": 2, "disagree": 0}, "on_each_pair's_order": {"agree": 1, "disagree": 0}, "mean_difference": -147.0, "mean_absolute_difference_as_percent_of_the_mean_size": 23.8, "mean_absolute_difference_in_changes_between_members_as_percent_of_their_mean_size": 14.5}}}, {"quantity": "the film's gap, in eV", "methods_and_checks": ["Single points, in VASP unless another code is named, on r²SCAN+rVV10 structures that the learned potential PET-MAD searched, at 0 K with static nuclei. One-shot HSE06 is HSE06's energy and levels on r²SCAN+rVV10's orbitals, without self-consistency. The crystals' ionisation energies in HSE06, one-shot or self-consistent, against 9 from photoemission on oxides and GaN: 7% off on average (our mark is 10%), and 3 are too large in size; the changes between them are 71% off (mark 50%), and 24 of 27 go the right way. This missed our marks. A search with twice the effort, from another seed, found a lower form, by over 0.02 J/m², in 0 of 40 bare films that keep their phase. The largest gain was 0.00 J/m², or 0% of their mean surface energy. The records give the forms so found, but a film with no such start may have missed as much. One-shot gaps are wider than self-consistent ones by 10% in TiO2, 32% in CeO2, and within 5% of them in our other compounds that had both."], "members": [{"member": "at its crystal's own lattice", "r²SCAN+rVV10": 4.11, "one-shot HSE06": 5.3, "HSE06": 5.19}, {"member": "with its lattice free", "r²SCAN+rVV10": 4.08, "one-shot HSE06": 5.26, "HSE06": 5.16}], "agreement": {"margin": 0.05, "all methods": {"on_each_member's_sign": {"agree": 2, "disagree": 0}, "on_each_pair's_order": {"agree": 0, "disagree": 0, "too_close_to_tell": 1}}, "one-shot HSE06 against r²SCAN+rVV10": {"on_each_member's_sign": {"agree": 2, "disagree": 0}, "on_each_pair's_order": {"agree": 0, "disagree": 0, "too_close_to_tell": 1}, "mean_difference": 1.18, "mean_absolute_difference_as_percent_of_the_mean_size": 28.9, "mean_absolute_difference_in_changes_between_members_as_percent_of_their_mean_size": null}, "HSE06 against r²SCAN+rVV10": {"on_each_member's_sign": {"agree": 2, "disagree": 0}, "on_each_pair's_order": {"agree": 0, "disagree": 0, "too_close_to_tell": 1}, "mean_difference": 1.08, "mean_absolute_difference_as_percent_of_the_mean_size": 26.4, "mean_absolute_difference_in_changes_between_members_as_percent_of_their_mean_size": null}}}, {"quantity": "the crystal's ionisation energy through the film's faces, as their mean, in eV", "methods_and_checks": ["Single points, in VASP unless another code is named, on r²SCAN+rVV10 structures that the learned potential PET-MAD searched, at 0 K with static nuclei. One-shot HSE06 is HSE06's energy and levels on r²SCAN+rVV10's orbitals, without self-consistency. The crystals' ionisation energies in HSE06, one-shot or self-consistent, against 9 from photoemission on oxides and GaN: 7% off on average (our mark is 10%), and 3 are too large in size; the changes between them are 71% off (mark 50%), and 24 of 27 go the right way. This missed our marks. A search with twice the effort, from another seed, found a lower form, by over 0.02 J/m², in 0 of 40 bare films that keep their phase. The largest gain was 0.00 J/m², or 0% of their mean surface energy. The records give the forms so found, but a film with no such start may have missed as much. One-shot gaps are wider than self-consistent ones by 10% in TiO2, 32% in CeO2, and within 5% of them in our other compounds that had both."], "members": [{"member": "at its crystal's own lattice", "r²SCAN+rVV10": 7.15, "one-shot HSE06": 7.88, "HSE06": 7.85}, {"member": "with its lattice free", "r²SCAN+rVV10": 7.16, "one-shot HSE06": 7.89, "HSE06": 7.85}], "agreement": {"margin": 0.05, "all methods": {"on_each_member's_sign": {"agree": 2, "disagree": 0}, "on_each_pair's_order": {"agree": 0, "disagree": 0, "too_close_to_tell": 1}}, "one-shot HSE06 against r²SCAN+rVV10": {"on_each_member's_sign": {"agree": 2, "disagree": 0}, "on_each_pair's_order": {"agree": 0, "disagree": 0, "too_close_to_tell": 1}, "mean_difference": 0.73, "mean_absolute_difference_as_percent_of_the_mean_size": 10.2, "mean_absolute_difference_in_changes_between_members_as_percent_of_their_mean_size": null}, "HSE06 against r²SCAN+rVV10": {"on_each_member's_sign": {"agree": 2, "disagree": 0}, "on_each_pair's_order": {"agree": 0, "disagree": 0, "too_close_to_tell": 1}, "mean_difference": 0.695, "mean_absolute_difference_as_percent_of_the_mean_size": 9.7, "mean_absolute_difference_in_changes_between_members_as_percent_of_their_mean_size": null}}}]}